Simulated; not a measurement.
{"formula": "Rb3DyBi2S6", "space_group": "C2/m", "property": "orbital make-up of the electronic states", "method": {"name": "r²SCAN+rVV10, with Löwdin's projections of the states", "program": "our DFT code", "known_error": "In our tests on 61 crystals, our DFT code and VASP agreed within 0.05 eV on a centre and 1 point on a share nine times in ten, but another choice of orbitals often changes a share by 10 to 60% of itself, and typically moves a centre by 0.1 eV, or by 0.3 for an early metal's d and 0.7 for a metal's p."}, "notes": ["Our DFT code projects the states on free atoms' orbitals, made orthogonal by Löwdin's method, and our own script averages over energy, so counts and shares are approximate.", "A shell's centre is the mean energy of the middle 80% of its filled states, over all its element's atoms, and its marks are the means around their 10% and 90% points. Its count includes its share of the bonds, so a formally empty shell has one too.", "Energies are from the valence-band top, and states are counted down to −17 eV. A shell may have gaps between its marks, so its centre is a mean and needn't be a level. Weight in a distant band can pull a mark far out, and the centre too.", "The shares of the highest filled and the lowest empty state are means over any states that are degenerate with them. Those within 0.3 eV can differ, since a flatter band nearby can outweigh that state.", "The rest of the states lies in shells that aren't named, such as most elements' outer s, or in no orbital, as between the atoms. Most metals' empty p shells aren't projected on, so their neighbours' counts and shares take in part of that weight.", "The d shell of Dy is wide enough to take in part of the neighbours' states, so its weight in the filled states can be too high.", "These states are calculated without spin–orbit coupling, which would split Bi 6p and Rb 4p.", "The remaining notes are on the crystal's structure and ground state.", "Dy is calculated as trivalent, with its 4f electrons held in the core, so their moment and levels are left out. Its PAW file is pslibrary's, regenerated with an added f projector that was set by agreement with VASP.", "Without spin–orbit coupling, the gap in r²SCAN+rVV10 of a compound of Pb, Bi or Po can be far wider than the real one, as it is in PbTe and Bi₂Te₃."], "structure": {"cell": {"a": 7.121, "b": 12.331, "c": 7.974, "beta": 107.32}, "sites": [["Rb", "2a", 0, 0, 0], ["Rb", "4g", 0, 0.3304, 0], ["Dy", "2d", 0, 0.5, 0.5], ["Bi", "4h", 0, 0.1664, 0.5], ["S", "4i", 0.2416, 0, 0.6999], ["S", "8j", 0.2288, 0.3374, 0.6988]], "relaxed_in": "r²SCAN+rVV10", "starting_structure": "a calculated one from the Alexandria database"}, "values": {"filled_shells": {"Rb 4p": {"electrons_per_atom": 6.0, "centre_eV": -10.43, "lower_mark_eV": -10.9, "upper_mark_eV": -10.2}, "Dy 5d": {"electrons_per_atom": 1.8, "centre_eV": null, "lower_mark_eV": null, "upper_mark_eV": -0.7}, "Bi 6s": {"electrons_per_atom": 2.0, "centre_eV": -9.5, "lower_mark_eV": -13.0, "upper_mark_eV": -2.3}, "Bi 6p": {"electrons_per_atom": 2.1, "centre_eV": null, "lower_mark_eV": null, "upper_mark_eV": -2.2}, "S 3p": {"electrons_per_atom": 4.9, "centre_eV": -1.68, "lower_mark_eV": -3.5, "upper_mark_eV": -0.6}}, "shares_within_0.3_eV_of_the_valence_band_top_percent": {"S 3p": 82, "Bi 6s": 12, "Dy 5d": 2, "Bi 6p": 1, "the rest": 3}, "shares_within_0.3_eV_of_the_conduction_band_bottom_percent": {"Bi 6p": 59, "S 3p": 19, "Dy 5d": 1, "the rest": 21}, "shares_of_the_highest_filled_state_percent": {"S 3p": 83, "Bi 6s": 13, "the rest": 3}, "shares_of_the_lowest_empty_state_percent": {"Bi 6p": 57, "S 3p": 18, "the rest": 25}}, "ground_state": {"method": "r²SCAN+rVV10", "program": "our DFT code", "energy_above_hull_meV_per_atom": 0, "magnetic_order_without_4f_moments": "none"}, "notes_on_the_results": {"notes": ["Part of Dy 5d lies far down, among the s bands, which pull its lower mark down to −11.8 eV, and can pull its centre too, which comes out at −3.27 eV, so neither is given as a value.", "Part of Bi 6p lies far down, among the s bands, which pull its lower mark down to −11.6 eV, and can pull its centre too, which comes out at −3.90 eV, so neither is given as a value.", "The highest energy at which Rb 4p holds most of the states is −10.02 eV, with no empty range between that and the next filled states."]}, "run_times": {"this_property": ["Our DFT code, r²SCAN+rVV10 single point with density of states (12 atoms, 100 k-points, 800-point k-mesh for the density of states): 22 s on 16 vCPUs (AMD EPYC)."]}}